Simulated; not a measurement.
{"formula": "MnFeAs4", "space_group": "P2/m", "property": "plasma frequency and Fermi velocity", "method": {"name": "r²SCAN", "program": "The DFT code and BoltzTraP2 26.3.1", "known_error": "In our tests on 28 metals, its plasma frequencies missed the measured ones by 13% in the median and were mostly too high, most of all in the magnets Fe and FeSn, at 1.7 and 2.6 times the measured."}, "notes": ["BoltzTraP2 interpolated the bands from 1977 irreducible k-points. The sums over the Fermi surface are at 300 K, without spin–orbit coupling, averaged over magnetic domains. The plasma frequency is Drude's, unscreened. All electrons are taken to have one mean free path λ, which isn't calculated. Correlations that make electrons heavier are left out.", "These are the figures of the magnetic order that is given, and can change much with that order.", "The remaining notes are on the crystal's structure and ground state.", "r²SCAN puts the magnetic metals Cr, Fe and Co too low in energy beside many of their compounds, so one that has been made can seem unstable, most of all where that element is among its competing phases.", "A non-collinear magnetic order, of which none was calculated, may be lower.", "r²SCAN can give a metal moments that are too large, or that the real one lacks, and can choose the wrong order."], "caution": "Some of these results are doubtful; see the notes after them.", "structure": {"cell": {"a": 5.225, "b": 3.129, "c": 6.093, "beta": 90.11}, "sites": [["Mn", "1a", 0, 0, 0], ["Fe", "1h", 0.5, 0.5, 0.5], ["As", "2m", 0.1888, 0, 0.622], ["As", "2n", 0.3296, 0.5, 0.1398]], "relaxed_in": "r²SCAN", "starting_structure": "a calculated one from the Open Quantum Materials Database"}, "values": {"plasma_frequency_eV": 1.01, "rms_fermi_velocity_1e5_m_per_s": 2.67, "resistivity_times_mean_free_path_1e-16_ohm_m2": 143, "lowest_plasma_frequency_eV": 0.43, "highest_plasma_frequency_eV": 1.52, "resistivity_times_mean_free_path_along_best_axis_1e-16_ohm_m2": 68.2, "resistivity_times_mean_free_path_along_worst_axis_1e-16_ohm_m2": 664}, "ground_state": {"method": "r²SCAN", "program": "dft", "energy_above_hull_meV_per_atom": 12, "magnetic_order": "antiferromagnetic"}, "notes_on_the_results": {"notes": ["The plasma frequency is 1.52 eV along b, 0.76 at 6° from the normal to the bc plane and 0.43 at 6° from c, with a root mean square of 1.01. On their own k-mesh, these sums have 0.091 states per eV and atom at the Fermi level.", "The resistivity times λ is 68.2 × 10⁻¹⁶ Ω m² along b, 210 at 5° from the normal to the bc plane and 664 at 5° from c, with a harmonic mean of 143.", "In this method it has few carriers, whose number rests on a slight overlap of the bands, so these figures are only rough.", "The remaining notes are on the crystal's structure and ground state.", "In its magnetic order, a distortion shifts atoms by up to 0.05 Å, which is averaged out in the structure that is given."]}, "run_times": {"this_property": ["r²SCAN single point with band energies, 12 runs (24 atoms, 256 k-points, spin-polarised): from 2.1 min (bands at 91 k-points) to 4.2 min (bands at 320 k-points) on 16 vCPUs (AMD EPYC), summing to 36 min.", "BoltzTraP2, band interpolation and Boltzmann transport, 4 runs (24 atoms, 12 bands): from 4 s (91 irreducible k-points) to 23 s (1,977 irreducible k-points) on 4 vCPUs (AMD EPYC), summing to 38 s.", "Together these used 9.7 vCPU-hours."]}}